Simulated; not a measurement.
{"formula": "BaCaZn2In2", "space_group": "P-3m1", "property": "relaxed structure and formation energy", "method": {"name": "r²SCAN", "program": "dft", "known_error": "On alloys and other crystals with few anions or none in our tests, it missed measured formation enthalpies by 0.05 eV per atom and volumes by 1.5% on average. Its competing phases and elements may have used any of our builds. Put on one zero, their energies agreed within 0.13 meV per atom in nine of ten, but about one magnetic run in fifty ended in another state."}, "notes": ["A learned potential took the relaxation's first steps, and DFT finished it. No distortion of lower symmetry was looked for, except any that an order of spins or orbitals brings, so the crystal may be unstable against one.", "The hull is built from a list of measured and predicted phases of these elements, in the same method. Most of those were relaxed by a learned potential and then loosely by DFT, which in a few left the potential's cell as it was.", "The states at the Fermi level are averaged over about 0.1 eV.", "The formation energy is relative to bcc Ba, fcc Ca, hcp Zn and tetragonal In.", "Our list of phases has no other structure of this formula, so none was compared."], "structure": {"cell": {"a": 4.806, "c": 8.19}, "sites": [["Ba", "1a", 0, 0, 0], ["Ca", "1b", 0, 0, 0.5], ["Zn", "2d", "1/3", "2/3", 0.3097], ["In", "2d", "1/3", "2/3", 0.7001]], "relaxed_in": "r²SCAN", "before_relaxation": {"source": "a calculated one from the Alexandria database", "space_group": "P-3m1", "cell": {"a": 4.857, "c": 8.194}, "sites": [["Ba", "1a", 0, 0, 0], ["Ca", "1b", 0, 0, 0.5], ["Zn", "2d", "1/3", "2/3", 0.3056], ["In", "2d", "1/3", "2/3", 0.7033]]}}, "values": {"formation_energy_eV_per_atom": -0.471, "energy_above_hull_meV_per_atom": 15, "cohesive_energy_eV_per_atom": 2.45, "band_gap_eV": 0.0, "states_at_fermi_level_per_eV_per_atom": 0.36, "unenhanced_sommerfeld_coefficient_mJ_per_K2_per_mol_of_atoms": 0.85, "density_g_per_cm3": 5.45, "volume_Å3_per_atom": 27.3, "magnetic_order": "none", "dimensions_of_bonding": 3, "is_polar": false, "nearest_neighbours_Å": {"Zn–In": 2.78, "Ca–Zn": 3.18, "Ba–In": 3.71}, "neighbours": {"Ba": "6 In at 3.71 Å, 6 Zn at 3.76 Å and 2 Ca at 4.09 Å", "Ca": "6 Zn at 3.18 Å, 6 In at 3.22 Å and 2 Ba at 4.09 Å", "Zn": "4 In (3 at 2.78 and 1 at 3.20 Å), 3 Ca at 3.18 Å and 3 Ba at 3.76 Å", "In": "4 Zn (3 at 2.78 and 1 at 3.20 Å), 3 Ca at 3.22 Å and 3 Ba at 3.71 Å"}, "lowest_mixture_of_other_formulas": [{"formula": "BaIn2", "space_group": "Imma", "share_of_atoms": 0.5, "formation_energy_eV_per_atom": -0.655, "structure_is_from": "the Materials Project"}, {"formula": "CaZn2", "space_group": "Imma", "share_of_atoms": 0.5, "formation_energy_eV_per_atom": -0.318, "structure_is_from": "the Materials Project"}], "energy_above_that_mixture_meV_per_atom": 15}, "notes_on_the_results": {"notes": ["No lower state came from starting with parallel spins."]}, "run_times": {"relaxation_and_ground_state": ["The learned potential PET-MAD, first guess at the structure, which DFT may not use (6 atoms): 16 s on 4 vCPUs (AMD EPYC).", "r²SCAN single point, 5 runs (6 atoms): from 9 s (243 k-points, light settings) to 15 s (600 k-points) on 4 vCPUs (AMD EPYC), summing to 59 s.", "r²SCAN relaxation (6 atoms, 288 k-points, 4 steps): 16 s on 4 vCPUs (AMD EPYC).", "r²SCAN single point with band energies (6 atoms, 320 k-points, bands at 161 k-points): 16 s on 4 vCPUs (AMD EPYC).", "Together these used 7.1 vCPU-minutes."]}}